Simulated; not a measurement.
{"formula": "K3Sn5Cl3F10", "space_group": "Cmcm", "property": "Mössbauer parameters", "of": {"nucleus": "119Sn"}, "method": {"name": "r²SCAN+rVV10", "program": "dft", "known_error": "In our tests its isomer shifts missed 27 measured ones by 0.12 mm/s on average, and its splittings were typically a quarter off, and too large for tin(II)."}, "notes": ["The parameters are for atoms at rest. Velocities are for the γ ray of 23.87 keV. The splitting has the sign of eQVzz, for the excited level's tabulated quadrupole moment Q of −132 mb (Stone, IAEA, INDC(NDS)-0833, 2021). A site's number counts its element's sites in the structure's order.", "The isomer shift is against CaSnO₃ or SnO₂, from the density at the nucleus by a straight line that is fitted to the measured shifts of 27 sites. How well it ranks similar crystals hasn't been tested.", "Spin–orbit coupling is left out, which can move the gradients at and beside Sn. In our tests it moved some heavy elements' by next to nothing, and Bi's in Bi₂Se₃ by over half.", "The remaining notes are on the crystal's structure and ground state.", "The gap of a halide in r²SCAN+rVV10 is typically 25 to 35% too narrow, by our tests."], "structure": {"cell": {"a": 4.264, "b": 18.889, "c": 20.405}, "sites": [["K", "4a", 0, 0, 0], ["K", "8f", 0, 0.4419, 0.1634], ["Sn", "4c", 0, 0.7962, 0.25], ["Sn", "8f", 0, 0.1315, 0.1495], ["Sn", "8f", 0, 0.3271, 0.4997], ["Cl", "4c", 0, 0.5785, 0.25], ["Cl", "8f", 0, 0.1793, 0.6137], ["F", "4c", 0, 0.3292, 0.25], ["F", "4c", 0, 0.9056, 0.25], ["F", "8f", 0, 0.0268, 0.129], ["F", "8f", 0, 0.1408, 0.0373], ["F", "8f", 0, 0.3754, 0.6007], ["F", "8f", 0, 0.428, 0.0333]], "relaxed_in": "r²SCAN+rVV10", "starting_structure": "a measured one from the Crystallography Open Database"}, "values": {"sites": {"Sn1": {"isomer_shift_mm_per_s": 3.39, "quadrupole_splitting_mm_per_s": 1.86, "Vzz_1e21_V_per_m2": -22.2, "asymmetry": 0.24, "Vzz_axis": "along b (towards a neighbouring F)"}, "Sn2": {"isomer_shift_mm_per_s": 3.55, "quadrupole_splitting_mm_per_s": 2.21, "Vzz_1e21_V_per_m2": -26.7, "asymmetry": 0.03, "Vzz_axis": "at 15° to its shortest bond (to F)"}, "Sn3": {"isomer_shift_mm_per_s": 3.54, "quadrupole_splitting_mm_per_s": 2.1, "Vzz_1e21_V_per_m2": -25.3, "asymmetry": 0.11, "Vzz_axis": "along b"}}, "mean_isomer_shift_mm_per_s": 3.52}, "ground_state": {"method": "r²SCAN+rVV10", "program": "dft", "energy_above_hull_meV_per_atom": 0, "magnetic_order": "none"}, "notes_on_the_results": {"notes": ["By Löwdin's projections, Sn1's valence shell holds 1.75 s and 1.31 p electrons, of which the p orbital along the axis of Vzz holds 0.54 electrons, and the two across it 0.38 each on average; Sn2's valence shell holds 1.77 s and 1.19 p electrons, of which the p orbital along the axis of Vzz holds 0.51 electrons, and the two across it 0.34 each on average; Sn3's valence shell holds 1.74 s and 1.24 p electrons, of which the p orbital along the axis of Vzz holds 0.52 electrons, and the two across it 0.36 each on average. These counts move charge from anions to cations, so they compare only between sites with like neighbours, and to about 0.03 electron. In our tests an imbalance of under 0.2 electron followed the gradient poorly. In a few test crystals an s electron was worth about +3.6 mm/s of shift, and a p electron −0.4."]}, "run_times": {"this_property": ["r²SCAN+rVV10 single point with electric field gradients (42 atoms, 54 k-points): 28 s on 16 vCPUs (AMD EPYC).", "r²SCAN+rVV10 single point (42 atoms, 54 k-points): 48 s on 16 vCPUs (AMD EPYC).", "Together these used 20 vCPU-minutes."]}}